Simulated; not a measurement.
{"step": "Al(dmap)Cl2* → Al(dmap)Cl* + Cl*", "abbreviations": {"dmap": "1-dimethylamino-2-propoxide, C5H12NO"}, "face": "η₂-CuAl(001)", "about": "Part of a network of reactions for the thermal atomic layer deposition of CuAl on itself. The slab was cut from the crystal at rev-vdW-DF2's lattice (a = 12.064, b = 4.085, c = 6.914 Å), and is 11.3 Å thick, with its lowest 70% of atoms held and Al and Cu outermost. That cell is monoclinic, with β = 124.9°. In rev-vdW-DF2 it had the lowest surface energy of 43 endings of 6 low-index faces that aren't polar, each in its smallest cell, at chemical potentials midway between those of the film's equilibria with its two neighbouring solids. In rev-vdW-DF2's tests of this slab with Cl, CO and an adatom, a finer k-mesh than the energies' moved an energy of adsorption by up to 0.02 eV (1.6%), a wider cell (where the site was the same) by 0.01 eV (1.1%), and more held layers by 0.05 eV (3.6%), where the percentages are of those energies' mean size. The film is taken to be this form of the crystal, though it may grow in another, or be amorphous.", "method": "Plane-wave PAW DFT in our DFT code. rev-vdW-DF2 made the structures and vibrations, from starts that learned potentials proposed, and r²SCAN+rVV10, optB88-vdW and RPBE are single points on those structures. optB88-vdW is close kin to rev-vdW-DF2, so their agreement shows little, and RPBE has no dispersion, so it binds large fragments too weakly. A star marks what is adsorbed. Each fragment is alone in its cell on a clean face, where a film that grows is crowded and rough. Energies are electronic, with no zero-point energy unless they say so. The slab is Al72Cu66, with its lowest 96 atoms held, in a cell of 1.48 nm² by 30 Å, with a dipole correction. Its k-mesh is 2×2 shifted for structures and 3×3 shifted for energies, which are extrapolated from a Gaussian smearing of 0.2 eV. Each energy had a search for lower electronic states. rev-vdW-DF2's also tested for a magnet, and the other methods have spin only where it found one. Wavenumbers are with the slab held still, so by the reduced mass the stretch of a bond to one of its atoms is too low, by up to about half where that atom is much the lighter. Reactants and products are each at their lowest found, and apart, from runs that aren't among those timed here. Free molecules and solids were relaxed in rev-vdW-DF2 too, in cells and meshes of their own, and each method has one cutoff for them and the slab. Atoms count as bonded within 1.22 times the sum of their covalent radii plus 0.1 Å, and hollows of different stacking aren't told apart.", "search": "The learned potential PET-MAD began 18 scans and 40 guesses with the bonds half made, and refined the lowest, which it also tried at 24 other places. Another learned potential climbed from 32 copies of the lowest tops. DFT tried 4 of the lowest paths, and a lower one may exist. Moves between sites and conformers are taken to be faster than the step. One calculator jumped between all these structures, which is the likely cause of any warning on its trajectory's energy.", "known_errors": ["Against 15 barriers of small molecules on Ru, Rh, Ir and NiAl, derived from measurements (three are those of functionals that match molecular beams, one of them RPBE), the mean absolute error was 0.41 eV (46% of the mean size) in rev-vdW-DF2, 0.50 (55%) in r²SCAN+rVV10, 0.35 (39%) in optB88-vdW and 0.16 (18%) in RPBE. On average rev-vdW-DF2 put the 7 from the gas 0.56 eV (77%) too low, the 5 splittings on the surface 0.29 eV (31%) too low and the 3 recombinations 0.28 eV (22%) too high. In rev-vdW-DF2, 29 differences between them of over 0.2 eV (0.87 on average) were 58% off, and 86% had the right sign. So rev-vdW-DF2 missed our pass mark (0.2 eV and 25%, with differences under 50% off and 85% right in sign). RPBE met it. Trends between faces are barely tested. No measured case had a halogen, a precursor or a large ligand, or was on Mo or a silicide.", "In all 26 whole reactions that were checked against tabulated enthalpies (of metal halides, carbonyls and RuO₄), all four methods put the way from the gaseous precursor to the film too far uphill, by a mean 1.6 to 1.9 eV a molecule (47% to 57% of the mean size). Their spread doesn't show this error, and how it's shared among the steps is unknown.", "A random 162 steps were searched again on PET-MAD alone, about three times as hard and from another seed. In rev-vdW-DF2 its top was over 0.1 eV lower (about 14% of a typical barrier) in 24, and that much higher in 11. Only 10 of the lower ones were converged saddles that lead to the products, and those were at most 0.5 eV lower.", "As a test of the program alone, VASP made r²SCAN+rVV10 single points on the same structures for 1099 steps of smaller fragments without spin. Its barriers differed from our DFT code's by a mean 0.004 eV (0.6% of their mean size), and by at most 0.03."], "outcome": "The top is a saddle that was converged on DFT's forces, with a negative curvature along its mode. DFT relaxations from its two sides gave the structures before and after it. Those could stop at 0.05 eV/Å, so either may be a shelf and no true minimum.", "top_above_the_reactants_eV": {"rev-vdW-DF2": 0.39, "r²SCAN+rVV10": 0.41, "optB88-vdW": 0.4, "RPBE": 0.38, "range": "0.03 eV, 8% of their mean size (0.02 eV without RPBE)"}, "top_above_the_free_molecule_eV": {"rev-vdW-DF2": -1.84, "r²SCAN+rVV10": -2.02, "optB88-vdW": -1.96, "RPBE": -0.27, "range": "1.75 eV, 115% of their mean size (0.18 eV without RPBE)", "signs": "agree"}, "reaction_energy_eV": {"rev-vdW-DF2": 0.06, "r²SCAN+rVV10": 0.22, "optB88-vdW": 0.01, "RPBE": -0.13, "range": "0.35 eV, 333% of their mean size (0.21 eV without RPBE)", "signs": "differ, but only by RPBE's"}, "rates": {"about": "By transition-state theory, at kT/h over the highest in free energy of the top and the two sides, with no tunnelling, diffusion or count of equivalent paths. Where two fragments meet, a constant is per site, and is to be multiplied by both coverages. The adsorbate's atoms vibrate harmonically on a rigid slab, with imaginary modes and those under 50 cm⁻¹ raised to that, which understates the entropy of what is loosely bound.", "°C": [200, 300, 400], "forward": {"rev-vdW-DF2_zero_point_change_to_the_top_eV": 0.0, "rev-vdW-DF2_prefactor_over_the_top_at_300_°C_per_s": "3.8e+12", "log10_rate_constant_per_s": {"rev-vdW-DF2": [8.4, 9.2, 9.7], "r²SCAN+rVV10": [8.2, 9.0, 9.5], "optB88-vdW": [8.3, 9.1, 9.6], "RPBE": [8.5, 9.2, 9.7], "range": [0.3, 0.2, 0.2], "range_without_RPBE": [0.2, 0.2, 0.2]}}, "backward": {"rev-vdW-DF2_zero_point_change_to_the_top_eV": 0.01, "rev-vdW-DF2_prefactor_over_the_top_at_300_°C_per_s": "4.9e+11", "log10_rate_constant_per_s": {"rev-vdW-DF2": [8.0, 8.6, 9.1], "r²SCAN+rVV10": [9.5, 9.9, 10.1], "optB88-vdW": [7.3, 8.1, 8.6], "RPBE": [6.1, 7.1, 7.7], "range": [3.4, 2.8, 2.4], "range_without_RPBE": [2.2, 1.8, 1.5]}}, "from_the_gas": {"about": "Of an ideal gas that is trapped at every collision, and then either leaves or takes this step, on 15 sites a nm².", "collisions_per_site_and_s_at_10_Pa": [5700.0, 5200.0, 4800.0], "log10_chance_per_collision": {"rev-vdW-DF2": [0.0, 0.0, 0.0], "r²SCAN+rVV10": [0.0, 0.0, 0.0], "optB88-vdW": [0.0, 0.0, 0.0], "RPBE": [-3.9, -4.2, -4.4], "range": [3.9, 4.2, 4.4], "range_without_RPBE": [0.0, 0.0, 0.0]}}}, "in_rev-vdW-DF2": {"apart": {"Al(dmap)Cl2*": "Al to 2 Al and 1 Cu; O to 1 Al; N to 1 Al; Cl to 1 Al", "Al(dmap)Cl*": "Al to 2 Al; O to 1 Al; Cl to 1 Al", "Cl*": "Cl to 1 Al"}, "along_the_path": {"before": {"eV_against_the_top_on_the_structures_mesh": -0.17, "parting_Al1–Cl21_Å": 2.36, "bonded": "Al to 2 Al and 1 Cu; O to 1 Al; Cl to 1 Al (×2)"}, "top": {"eV_against_the_top_on_the_structures_mesh": 0.0, "parting_Al1–Cl21_Å": 3.06, "bonded": "Al to 2 Al and 1 Cu; O to 1 Al; Cl to 1 Al (×2)"}, "after": {"eV_against_the_top_on_the_structures_mesh": -0.06, "parting_Al1–Cl21_Å": 3.8, "bonded": "Al to 2 Al and 1 Cu; O to 1 Al; Cl to 1 Al (×2)"}}, "at_the_top": {"bonds_to_the_slab_Å": {"Al1–Cu(s)": [2.35], "Al1–Al(s)": [2.86, 2.94], "O8–Al(s)": [1.9], "Cl21–Al(s)": [2.26], "Cl22–Al(s)": [2.51]}, "own_bonds_Å": {"C2–C6": 1.52, "Al1–O8": 1.86, "C6–O8": 1.44, "C6–C9": 1.53, "Al1–N12": 2.08, "C9–N12": 1.5, "N12–C13": 1.48, "N12–C17": 1.49, "Al1–Cl22": 2.3}, "bader_charge_e": -0.63, "bader_charges_e": {"Al1": 2.04, "C2": 0.01, "C6": 0.48, "O8": -1.44, "C9": 0.28, "N12": -1.12, "C13": 0.3, "C17": 0.27, "Cl21": -0.84, "Cl22": -0.88}, "work_function_eV": {"clean": 4.1, "with_it": 2.89}, "d_band_centre_of_the_bonded_atoms_when_clean_eV": -3.42, "largest_move_of_a_slab_atom_Å": 0.26, "wavenumbers_cm-1": "66i 47 54 65 77 98 129 142 154 156 182 210 225 233 243 260 265 280 317 336 379 411 416 490 501 530 611 816 851 908 925 972 1002 1050 1070 1083 1115 1169 1171 1226 1264 1296 1329 1353 1357 1395 1416 1425 1428 1433 1442 1445 1452 1455 2872 2922 2928 2933 2936 2995 2997 3007 3023 3026 3039 3058", "structure_Å": "Al1 0.00 0.00 2.01; C2 0.47 3.88 3.20; H3 1.54 3.61 3.25; H4 0.32 4.56 2.34; H5 0.19 4.42 4.11; C6 -0.38 2.64 3.03; H7 -1.44 2.94 2.86; O8 0.03 1.85 1.90; C9 -0.27 1.71 4.24; H10 0.80 1.60 4.50; H11 -0.81 2.11 5.11; N12 -0.78 0.35 3.90; C13 -0.40 -0.61 4.96; H14 0.70 -0.64 5.05; H15 -0.75 -1.61 4.69; H16 -0.85 -0.31 5.92; C17 -2.27 0.37 3.78; H18 -2.71 0.69 4.74; H19 -2.57 1.06 2.98; H20 -2.62 -0.64 3.52; Cl21 2.86 0.98 2.48; Cl22 1.27 -1.86 2.49; Al(s) -0.38 2.06 0.06; Al(s) 0.93 -1.94 0.00; Cu(s) -1.12 -0.45 -0.01; Al(s) 3.21 1.05 0.25"}}, "notes": ["Whatever has over nine atoms other than H is in a wider cell than the rest. Each energy is taken against its own cell's clean slab.", "No barrier was sought between the gas and its adsorbed state."], "run_times": ["a search for a fragment's poses with the learned potential PET-MAD (160 atoms): 1,348 s on 16 vCPUs (AMD EPYC).", "a search for a step's saddles with the learned potential PET-MAD (160 atoms): 2,917 s on 16 vCPUs (Intel Xeon).", "rev-vdW-DF2 search for a saddle and its ends in our DFT code, with the learned potential PET-MAD choosing the steps, 2 runs (160 atoms): 712 to 2,093 s each on 16 vCPUs (Intel Xeon).", "rev-vdW-DF2 relaxation of a slab in our DFT code (138 atoms): 83 s on 16 vCPUs (AMD EPYC).", "rev-vdW-DF2 single point on a slab in our DFT code, with a search for lower electronic states, 3 runs (138 to 160 atoms): 58 to 892 s each on 16 vCPUs (AMD EPYC, Intel Xeon).", "r²SCAN+rVV10 single point on a slab in our DFT code, with a search for lower electronic states, 2 runs (138 to 160 atoms): 311 to 368 s each on 16 vCPUs (AMD EPYC).", "optB88-vdW single point on a slab in our DFT code, with a search for lower electronic states, 2 runs (138 to 160 atoms): 238 to 326 s each on 16 vCPUs (Intel Xeon).", "RPBE single point on a slab in our DFT code, with a search for lower electronic states, 2 runs (138 to 160 atoms): 115 to 166 s each on 16 vCPUs (AMD EPYC, Intel Xeon).", "searches for saddles and their ends with a learned potential, and not DFT (160 atoms): 34 s on one shared H100.", "rev-vdW-DF2 force constants of an adsorbate by finite differences in our DFT code, 4 runs (160 atoms): 1,019 to 1,521 s each on 16 vCPUs (AMD EPYC)."]}